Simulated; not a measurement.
{"formula": "PdGeSeS2", "space_group": "C2/m", "property": "effective masses", "method": {"name": "r²SCAN+rVV10 without spin–orbit coupling or phonons, as the bare bands' conductivity masses, averaged over each edge's carriers at 300 K", "program": "The DFT code and BoltzTraP2 26.3.1", "known_error": "In our tests against HSE06 with spin–orbit coupling, r²SCAN's mean masses were 8% off for the electrons of 12 semiconductors and 13% off for the holes of nine, which were mostly too light."}, "notes": ["A carrier's mass is the harmonic mean over directions.", "The distance to the next band is the least at one k-point, among the states within 0.1 eV of the edge.", "Coordinates of k are in the reciprocal axes of the conventional cell.", "The remaining notes are on the crystal's structure and ground state.", "The gap in r²SCAN+rVV10 is typically 20 to 30% too narrow, by our tests."], "structure": {"cell": {"a": 14.324, "b": 3.502, "c": 9.364, "beta": 107.33}, "sites": [["Pd", "4i", 0.1174, 0, 0.4823], ["Ge", "4i", 0.4152, 0, 0.1904], ["Se", "4i", 0.4118, 0, 0.7071], ["S", "4i", 0.1294, 0, 0.9646], ["S", "4i", 0.3251, 0, 0.3476]], "relaxed_in": "r²SCAN+rVV10", "starting_structure": "a calculated one from the Open Quantum Materials Database"}, "values": {"electron_mass_mₑ": 0.46, "electron_masses_by_direction_mₑ": {"along b": 0.31, "at 3° from the normal to the ab plane": 0.37, "at 3° from a": 1.7}, "electron_density_of_states_mass_mₑ": 0.85, "effective_density_of_conduction_states_at_300_K_per_cm3": 2e+19, "conduction_bottom_at": "near k = (0.07, 0.23, −0.51)", "distance_to_the_next_conduction_band_eV": 0.18, "hole_mass_mₑ": 1.1, "hole_masses_by_direction_mₑ": {"along [101]": 0.71, "along b": 1.4, "at 21° from c": 1.5}, "hole_density_of_states_mass_mₑ": 1.3, "effective_density_of_valence_states_at_300_K_per_cm3": 3.9e+19, "valence_top_at": "zone-boundary point k = (0, 0, 0.5)", "distance_to_the_next_valence_band_eV": 0.1}, "ground_state": {"method": "r²SCAN+rVV10", "program": "dft", "energy_above_hull_meV_per_atom": 2, "magnetic_order": "none"}, "run_times": {"this_property": ["r²SCAN+rVV10 single point with band energies, 5 runs (10 atoms, 60 k-points): from 9 s to 13 s (both of those: bands at 320 k-points) on 16 vCPUs (AMD EPYC), summing to 57 s.", "r²SCAN+rVV10 single point with band energies (10 atoms, 60 k-points, bands at 2 k-points): 10 s on 4 vCPUs (AMD EPYC).", "BoltzTraP2, band interpolation and Boltzmann transport (10 atoms, 5 bands, 580 irreducible k-points): 8 s on 4 vCPUs (AMD EPYC).", "Together these used 16 vCPU-minutes."]}}